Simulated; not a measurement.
{"formula": "C32H30Cu2N6O6", "space_group": "P-1", "property": "refractive index and optical absorption", "method": {"name": "r²SCAN+rVV10 by independent particles, moved to HSE06's gap, without excitons, local fields, phonons or spin–orbit coupling", "program": "dft", "known_error": "We have no test on magnets, and in our tests on 54 other crystals with direct gaps over 1.2 eV, it missed the refractive index measured below the gap by 3% on average."}, "notes": ["In a magnet one shift for all transitions is crude, and those within an ion's own shell, which colour many such crystals, are missing. Local fields would lower the index and the absorption most for light polarised perpendicular to its chains.", "The onsets share the error of HSE06's gap. In our tests on nine magnetic oxides of copper, HSE06's gap was always wider than the measured one, by 1.4 eV on average.", "Coordinates of k are in the reciprocal axes of the conventional cell.", "The remaining notes are on the crystal's structure and ground state.", "r²SCAN binds monovalent Cu in oxides too weakly against divalent Cu and the metal, by about 0.1 eV for each Cu atom in our test against measurement. So it makes Cu₂O unstable against CuO and Cu, though the real one is stable.", "Without a U, the gap in r²SCAN+rVV10 of a compound with moments on an open d shell can be several times too narrow.", "r²SCAN+rVV10 can choose the wrong magnetic order, or give one to a crystal that really has none."], "caution": "Some of these results are doubtful; see the notes after them.", "values": {"refractive_index_at_long_wavelengths": 1.74, "electronic_permittivity": 3.03, "refractive_index_at_589_nm": 1.78, "refractive_index_at_589_nm_by_polarisation": {"at 22° from a": 1.52, "at 29° from c": 1.88, "at 55° from b": 1.91}, "birefringence_at_long_wavelengths": 0.357, "birefringence_at_589_nm": 0.393, "abbe_number": 27, "onset_of_direct_absorption_at_1_per_μm_eV": 3.55, "onset_above_band_gap_eV": 0.03, "onset_of_direct_absorption_at_10_per_μm_eV": 4.87, "direct_absorption_at_589_nm_per_μm": 0, "efficiency_of_an_ideal_solar_cell_0.5_μm_thick_by_direct_absorption_percent": 0.2}, "structure": {"cell": {"a": 7.024, "b": 10.756, "c": 11.129, "alpha": 115.36, "beta": 102.85, "gamma": 96.34}, "sites": [["N", "2i", 0.1003, 0.2666, 0.9266], ["N", "2i", 0.1203, 0.4676, 0.8613], ["N", "2i", 0.3737, 0.3925, 0.1626], ["H", "1a", 0, 0, 0], ["H", "1h", 0.5, 0.5, 0.5], ["H", "2i", 0.0276, 0.866, 0.2881], ["H", "2i", 0.084, 0.6733, 0.7049], ["H", "2i", 0.1273, 0.0906, 0.3597], ["H", "2i", 0.1748, 0.5453, 0.48], ["H", "2i", 0.2006, 0.7957, 0.2], ["H", "2i", 0.1906, 0.9709, 0.5105], ["H", "2i", 0.2118, 0.2463, 0.2046], ["H", "2i", 0.2413, 0.7514, 0.437], ["H", "2i", 0.2666, 0.671, 0.9253], ["H", "2i", 0.2769, 0.3423, 0.4594], ["H", "2i", 0.3527, 0.0459, 0.0842], ["H", "2i", 0.398, 0.1099, 0.7564], ["H", "2i", 0.4517, 0.8047, 0.7927], ["H", "2i", 0.491, 0.1456, 0.0263], ["Cu", "2i", 0.2796, 0.4475, 0.0213], ["C", "2i", 0.0185, 0.65, 0.2363], ["C", "2i", 0.0466, 0.7717, 0.2038], ["C", "2i", 0.0518, 0.5804, 0.719], ["C", "2i", 0.0905, 0.541, 0.3835], ["C", "2i", 0.1112, 0.1871, 0.9872], ["C", "2i", 0.1276, 0.6568, 0.3603], ["C", "2i", 0.1534, 0.5808, 0.8408], ["C", "2i", 0.2189, 0.1489, 0.4679], ["C", "2i", 0.2555, 0.0826, 0.5518], ["C", "2i", 0.2786, 0.2472, 0.1246], ["C", "2i", 0.3042, 0.2914, 0.5247], ["C", "2i", 0.3711, 0.1594, 0.6893], ["C", "2i", 0.4279, 0.1521, 0.1094], ["C", "2i", 0.4274, 0.373, 0.6631], ["C", "2i", 0.4578, 0.3058, 0.7502], ["C", "2i", 0.4801, 0.4783, 0.2925], ["O", "2i", 0.0068, 0.9357, 0.0656], ["O", "2i", 0.4405, 0.6318, 0.1171], ["O", "2i", 0.4948, 0.5692, 0.6168]], "relaxed_in": "r²SCAN+rVV10", "starting_structure": "a measured one from the Crystallography Open Database"}, "ground_state": {"method": "r²SCAN+rVV10", "program": "dft", "energy_above_hull_meV_per_atom": 196, "magnetic_order": "antiferromagnetic"}, "notes_on_the_results": {"notes": ["Every transition is moved up by 1.70 eV, which makes the least direct gap 3.55 eV, as in HSE06. The band gap in HSE06 is 3.52 eV, and without phonons nothing is absorbed between the two.", "The transition across r²SCAN+rVV10's least direct gap, at the zone-boundary point k = (0, 0.5, 0), is weak: its Kane energy 2|p|²/m is 0.01 eV, as a mean over polarisations. The first transition at that point whose mean Kane energy is 1 eV or more lies 2.08 eV higher.", "Some polarisation reaches 1 per μm at 3.55 eV, but from 3.62 to 3.96 eV none does, and only at 4.78 eV do they all. The first polarisation lies at 29° from c and the last at 27° from a, 79° apart. In between, the strongest absorption falls back to 0.00 per μm, at 3.73 eV.", "Up to 11 eV, the mean ε₂, smoothed by 0.1 eV, has peaks of 1.4 at 5.1 eV, 3.6 at 6.4 eV, 3.2 at 7.2 eV and 1.7 at 8.1 eV.", "A weaker band lies below the main absorption, and the onset at 1 per μm may be either's.", "The remaining notes are on the crystal's structure and ground state.", "Its volume ends 6% smaller than in the measured structure from which it began. The calculation leaves out thermal and zero-point expansion."]}, "run_times": {"this_property": ["HSE06 single point with band energies (76 atoms, 12 k-points, bands at 7 k-points, spin-polarised): 2.0 min on 32 vCPUs (AMD EPYC).", "r²SCAN+rVV10 single point with independent-particle optics (76 atoms, 60 k-points, 30-point k-mesh for the optics, 309 bands, k·p interpolation between the k-points, spin-polarised): 4.8 min on 16 vCPUs (AMD EPYC).", "r²SCAN+rVV10 single point with independent-particle optics (76 atoms, 60 k-points, 1 k-point for the optics, 97 empty bands, spin-polarised): 7.6 min on 16 vCPUs (Intel Xeon).", "Together these used 4.4 vCPU-hours."]}}